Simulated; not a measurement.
{"formula": "Ti6IrZn", "space_group": "Amm2", "property": "orbital make-up of the electronic states", "method": {"name": "r²SCAN, with Löwdin's projections of the states", "program": "our DFT code", "known_error": "In our tests on 61 crystals, our DFT code and VASP agreed within 0.05 eV on a centre and 1 point on a share nine times in ten, but another choice of orbitals often changes a share by 10 to 60% of itself, and typically moves a centre by 0.1 eV, or by 0.3 for an early metal's d and 0.7 for a metal's p."}, "notes": ["Our DFT code projects the states on free atoms' orbitals, made orthogonal by Löwdin's method, and our own script averages over energy, so counts and shares are approximate.", "A shell's centre is the mean energy of the middle 80% of its filled states, over all its element's atoms, and its marks are the means around their 10% and 90% points. Its count includes its share of the bonds, so a formally empty shell has one too.", "In our tests against measurement (in arXiv:1505.05245 and arXiv:2007.11150), r²SCAN put the d states of Zn and Cd 1.6 to 3.2 eV too high.", "Energies are from the Fermi level, and states are counted down to −12 eV, or −17 for Ti 3d and Zn 3d. A shell may have gaps between its marks, so its centre is a mean and needn't be a level. Weight in a distant band can pull a mark far out, and the centre too.", "Densities of states are of both spins, and are converged to about 5%, except beside narrow peaks and in dips. Those at the Fermi level are averaged over about 0.1 eV, so beside a steep edge they take in its tail.", "The rest of the states lies in shells that aren't named, such as most elements' outer s, or in no orbital, as between the atoms. Most metals' empty p shells aren't projected on, so their neighbours' counts and shares take in part of that weight.", "These states are calculated without spin–orbit coupling, which would split Ir 5d.", "The remaining notes are on the crystal's structure and ground state.", "r²SCAN can give a metal moments that are too large, or that the real one lacks, and can choose the wrong order."], "caution": "The crystal's structure or ground state is in some doubt; see the notes after the results.", "values": {"filled_shells": {"Ti 3d": {"electrons_per_atom": 3.0, "centre_eV": -1.39, "lower_mark_eV": -3.7, "upper_mark_eV": -0.3}, "Ir 5d": {"electrons_per_atom": 8.0, "centre_eV": -3.38, "lower_mark_eV": -4.0, "upper_mark_eV": -2.1}, "Zn 3d": {"electrons_per_atom": 9.9, "centre_eV": -7.19, "lower_mark_eV": -7.2, "upper_mark_eV": -7.1}}, "states_at_the_fermi_level_per_eV_per_atom": 0.78, "mean_states_per_eV_per_atom_in_ranges_from_the_fermi_level": {"−1.5 to 0 eV": 1.15, "−0.3 to 0 eV": 0.96, "0 to 0.3 eV": 0.68, "0 to 1.5 eV": 1.1}, "shares_at_the_fermi_level_percent": {"Ti 3d": 74, "Ir 5d": 3, "the rest": 23}, "states_at_the_fermi_level_per_eV_per_atom_of_its_element": {"Ti 3d": 0.76, "Ir 5d": 0.18, "Zn 3d": 0.024}}, "structure": {"cell": {"a": 4.493, "b": 6.371, "c": 9.005}, "sites": [["Ti", "2a", 0, 0, 0], ["Ti", "2b", 0.5, 0, 0.2255], ["Ti", "4d", 0, 0.2402, 0.7341], ["Ti", "4e", 0.5, 0.2299, 0.4946], ["Ir", "2a", 0, 0, 0.4817], ["Zn", "2b", 0.5, 0, 0.7673]], "relaxed_in": "r²SCAN", "starting_structure": "a calculated one from the Alexandria database"}, "ground_state": {"method": "r²SCAN", "program": "our DFT code", "energy_above_hull_meV_per_atom": 52, "magnetic_order": "antiferromagnetic"}, "notes_on_the_results": {"notes": ["Within 1.5 eV of the Fermi level the density of states, per eV and atom and averaged over about 0.1 eV, is highest (1.57) at +1.40 eV. Within 1.5 eV of the Fermi level it is lowest (0.63) at +0.15 eV.", "The remaining notes are on the crystal's structure and ground state.", "Another structure of this formula, one from OQMD in space group Pm-3, lies 36 meV per atom below the crystal."]}, "run_times": {"this_property": ["Our DFT code, r²SCAN single point with density of states (32 atoms, 96 k-points, 704-point k-mesh for the density of states, spin-polarised): 5.1 min on 16 vCPUs (AMD EPYC)."]}}